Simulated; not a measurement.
{"formula": "MoFeSb", "space_group": "F-43m", "property": "Bader charges", "method": {"name": "r²SCAN, with Bader's analysis of the density", "program": "our DFT code", "known_error": "In our tests on over 100 crystals, our DFT code's and VASP's mean charges of an element differed by 0.01 e in the median, and by about 0.3 e at most, in perchlorates, where our DFT code's match a calculation with all the electrons."}, "notes": ["A Bader charge is not an oxidation state: in a salt it's usually smaller, and in an alloy it also counts how the atoms share the space.", "Our own script averages the atoms' charges, and gives any maximum of the density on a bond between two like atoms of a non-metal or metalloid to those atoms.", "Electrons between the atoms, as in an electride, count as an atom's unless the density has a maximum there.", "The values leave out spin–orbit coupling.", "The remaining notes are on the crystal's structure and ground state.", "r²SCAN puts the magnetic metals Cr, Fe and Co too low in energy beside many of their compounds, so one that has been made can seem unstable, most of all where that element is among its competing phases.", "r²SCAN can give a metal moments that are too large, or that the real one lacks, and can choose the wrong order."], "structure": {"cell": {"a": 5.856}, "sites": [["Mo", "4a", 0, 0, 0], ["Fe", "4c", 0.25, 0.25, 0.25], ["Sb", "4b", 0.5, 0.5, 0.5]], "relaxed_in": "r²SCAN", "starting_structure": "a calculated one from the Open Quantum Materials Database"}, "values": {"mean_charges_e": {"Mo": 0.56, "Fe": -0.4, "Sb": -0.16}, "mean_basin_volumes_Å3": {"Mo": 16.3, "Fe": 12.7, "Sb": 21.2}}, "ground_state": {"method": "r²SCAN", "program": "our DFT code", "energy_above_hull_meV_per_atom": 229, "magnetic_order": "ferromagnetic"}, "run_times": {"this_property": ["Our DFT code, r²SCAN single point with Bader charges (3 atoms, 16×16×16 k-mesh, spin-polarised): 48 s on 4 vCPUs (AMD EPYC)."]}}